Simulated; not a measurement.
{"formula": "CaGeO3", "space_group": "P-1", "property": "point defect", "of": {"defect": "O vacancy", "site": ["O", "2i", 0.3617, 0.8837, 0.6165]}, "method": {"name": "DD-RSH-CAM supercell at one k-point, with the atoms held where r²SCAN left them after a search in PBEsol, and corrected for its size", "program": "VASP 6.6.1, with our DFT code for the band gap and the permittivities, and pydefect 0.10.1 for the correction", "known_error": "Seven anion vacancies' levels were 0.2 eV from measured ones on average."}, "notes": ["Only the nearest neighbours are listed, so longer bonds may be left out.", "In our tests on nine oxides of Zn, Cd or main-group metals, DD-RSH-CAM's gap was always wider than the measured one, by 0.7 eV on average. So this gap may be too wide, and levels may lie nearer one edge or both than is given.", "The remaining notes are on the crystal's structure and ground state.", "A crystal with this formula and space group has been made, but this one began from another, predicted structure, and needn't have the same arrangement of atoms.", "The gap in r²SCAN is typically 20 to 30% too narrow, by our tests."], "caution": "Some of these results are doubtful; see the notes after them.", "values": {"host_band_gap_eV": 7.27, "stable_charges": [2, 0], "further_charges_may_be_stable": true, "transition_levels": [{"charges": "+2/0", "above_valence_band_eV": 3.81, "below_conduction_band_eV": 3.46}]}, "structure": {"cell": {"a": 6.835, "b": 6.846, "c": 9.399, "alpha": 84.84, "beta": 70.65, "gamma": 77.32}, "sites": [["Ca", "2i", 0.0652, 0.4325, 0.1678], ["Ca", "2i", 0.2436, 0.2746, 0.4924], ["Ca", "2i", 0.2821, 0.8932, 0.8681], ["Ge", "2i", 0.1505, 0.9091, 0.2162], ["Ge", "2i", 0.2781, 0.7748, 0.4965], ["Ge", "2i", 0.4786, 0.4427, 0.8093], ["O", "2i", 0.0288, 0.2451, 0.7408], ["O", "2i", 0.0905, 0.1015, 0.0964], ["O", "2i", 0.0947, 0.6247, 0.5651], ["O", "2i", 0.1984, 0.9793, 0.3776], ["O", "2i", 0.2246, 0.5455, 0.9171], ["O", "2i", 0.3617, 0.8837, 0.6165], ["O", "2i", 0.3737, 0.3717, 0.2286], ["O", "2i", 0.4096, 0.7788, 0.104], ["O", "2i", 0.4803, 0.358, 0.634]], "relaxed_in": "r²SCAN", "starting_structure": "a calculated one from the Alexandria database"}, "ground_state": {"method": "r²SCAN", "program": "our DFT code", "energy_above_hull_meV_per_atom": 21, "magnetic_order": "none"}, "notes_on_the_results": {"notes": ["Charges from +2 to 0 were calculated, in a supercell of 90 atoms whose images lie 10.7 Å apart. There, at one mean-value k-point, away from Γ, VASP relaxed eight defect structures with PBEsol, and then, with r²SCAN, the best at each charge that the defect held. A relaxation stops, often at its first step in the second functional, once it is predicted to gain under 4 meV more in the first or 8 meV in the second, and that gain is counted. One that runs out of steps may have up to 50 meV left. The size correction (after Kumagai and Oba) uses a static permittivity of 8.3 to 14.5 by axis. Of three sites it is on the one that is lowest at a charge of +2, by 0.31 and 1.19 eV in PBEsol. Its other charges were started only there, and on another site its levels may differ. Of the nine sites that O has, only three were calculated.", "VASP then ran DD-RSH-CAM on three of the defect's structures and on the perfect cell, with the atoms held. Those are the states that were stable in r²SCAN or might become so, and the hybrid hasn't tested any other charge. The valence-band top is the perfect cell's highest level, moved by r²SCAN's step from its k-point to the true top, and the gap of 7.3 eV is DD-RSH-CAM's by our DFT code. DD-RSH-CAM's share of exact exchange falls from 100% at short range to 32% at long range, which is the inverse of the crystal's electronic permittivity, and is half way between at 0.3 Å.", "As the Fermi level rises through the gap, the defect's charge goes from +2 to 0. (+2/0) lies 3.81 eV above the valence-band top and 3.46 eV below the conduction-band bottom. It takes more than one electron at once (negative U), and there the charge +1 lies 0.27 eV higher. No negative state was found to be stable in the gap.", "Counting from the valence-band top, the study from r²SCAN's energies, in HSE06's gap of 5.2 eV, has (+2/0) at 2.19 eV. That puts (+2/0) 3.04 eV below HSE06's conduction-band bottom.", "At a charge of +2, one O atom nearby moves 1.0 Å towards the site, and then has 2 Ge at 1.81 to 1.90 Å and 2 Ca at 2.50 to 2.60 Å. At a charge of 0, its nearest Ge (at first 1.71 Å away) moves about 0.25 Å inwards.", "At a charge of +1, DD-RSH-CAM leaves a force of 1.5 eV/Å, net of any in the perfect cell, on an atom of a localised state that misses being stable by 0.27 eV, so that state might gain up to some tenths of an eV by relaxing.", "No run was made at a negative charge, since the search stops where PBEsol shows no level of the defect's own for more electrons, so such a state isn't ruled out.", "The remaining notes are on the crystal's structure and ground state.", "The crystal lies 21 meV per atom above another structure of this formula, one from the Materials Project in space group I4_1/a."]}, "run_times": {"this_property": ["Our DFT code, r²SCAN DFPT permittivity and Born charges with their ground state (30 atoms, 24 k-points, further k-points of its own for the field's response): 69 s on 16 vCPUs (Intel Xeon).", "Our DFT code, RPA@r²SCAN dielectric matrix at one q-point with its ground state (30 atoms, 2 k-points, 1,689 empty bands, 150 eV screening cutoff): 90 s on 16 vCPUs (Intel Xeon).", "Our DFT code, DD-RSH-CAM single point (30 atoms, 18 k-points): 3.4 min on 16 vCPUs (Intel Xeon).", "Our DFT code, DD-RSH-CAM's screened stand-in single point with band energies (30 atoms, 18 k-points, bands at 3 k-points): 5.6 min on 16 vCPUs (AMD EPYC).", "Our DFT code, r²SCAN single point (30 atoms, 24 k-points): 34 s on 4 vCPUs (Intel Xeon).", "Our DFT code, HSE06 single point with band energies (30 atoms, 18 k-points, bands at 3 k-points): 4.2 min on 16 vCPUs (Intel Xeon).", "Our DFT code, r²SCAN single point with band energies (30 atoms, 60 k-points, bands at 4 k-points): 9 s on 16 vCPUs (AMD EPYC).", "Our DFT code, r²SCAN DFPT Γ-point phonons, permittivity and Born charges with their ground state (30 atoms, 24 k-points, further k-points of its own for the field's response): 79 s on 16 vCPUs (AMD EPYC).", "pydefect, finite-size charge corrections, 10 runs: 2 to 3 s each on 4 vCPUs, summing to 22 s.", "Its runs, timed or not, include those on the perfect crystal, and the semilocal search for the defect's structures."]}}